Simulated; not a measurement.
{"formula": "LiCuPa2S5", "space_group": "Cmc2_1", "property": "band gap", "method": {"name": "HSE06, without phonons or spin–orbit coupling", "program": "dft", "known_error": "We have no test on such magnets, and in our tests on four magnetic dioxides of actinides HSE06 missed the measured gap by 0.3 eV on average."}, "notes": ["Whether the gap is direct is judged in the zone of the magnetic cell, which is twice as large as the crystal's primitive cell and folds its bands.", "HSE06 with spin–orbit coupling isn't set up here for magnets.", "Spin–orbit coupling, which is left out, splits a partly filled f shell, and may change this gap markedly.", "The remaining notes are on the crystal's structure and ground state.", "Few compounds of Pa have been made, so a missing competing phase is likelier than usual.", "A partly filled 5f shell has several states in r²SCAN, and a calculation can end in one that is up to 0.1 eV per atom above the lowest, with another gap and another ranking of the magnetic orders.", "r²SCAN puts the filled 5f levels of protactinium too high and the empty ones too low, so the real gap may be much wider than r²SCAN's.", "The ground state's band edges weren't searched for again with spin–orbit coupling, so its gap with that may be too wide. The ground state's two gaps alone don't show whether spin–orbit coupling has inverted the bands.", "r²SCAN can choose the wrong magnetic order, or give one to a crystal that really has none."], "caution": "Some of these results are doubtful; see the notes after them.", "structure": {"cell": {"a": 3.749, "b": 15.732, "c": 11.461}, "sites": [["Li", "4a", 0, 0.1739, 0], ["Cu", "4a", 0, 0.4492, 0.3954], ["Pa", "4a", 0, 0.1227, 0.3141], ["Pa", "4a", 0, 0.1252, 0.6647], ["S", "4a", 0, 0.0056, 0.9823], ["S", "4a", 0, 0.3051, 0.6567], ["S", "4a", 0, 0.3118, 0.3279], ["S", "4a", 0, 0.3329, 0.9892], ["S", "4a", 0, 0.4946, 0.7157]], "relaxed_in": "r²SCAN", "starting_structure": "a calculated one from the Alexandria database"}, "values": {"band_gap_eV": 0.65, "gap_type": "direct", "least_direct_gap_eV": 0.65, "band_gap_with_spin_orbit_eV": null, "sizes_of_the_largest_moments_within_atomic_spheres_μB": {"Pa": 0.83}}, "ground_state": {"method": "r²SCAN", "program": "dft", "energy_above_hull_meV_per_atom": 31, "band_gap_eV": 0.26, "band_gap_with_spin_orbit_eV": 0.21, "magnetic_order": "antiferromagnetic"}, "notes_on_the_results": {"notes": ["HSE06's state is the lower of two that were found with the d or f orbitals filled differently, by 8 meV per atom.", "The remaining notes are on the crystal's structure and ground state.", "The ground state's moments on protactinium are the spins alone, without the orbital moments that spin–orbit coupling brings. The real moments on protactinium, and their order, may be quite different, or they may vanish."]}, "run_times": {"this_property": ["HSE06 single point with band energies, 3 runs (36 atoms, 12 k-points, spin-polarised): from 46 min (bands at 4 k-points) to 57 min (bands at 7 k-points) on 32 vCPUs (Intel Xeon), summing to 2.6 h.", "PBEsol+U single point, 2 runs (36 atoms, 6 k-points, spin-polarised): 3.4 to 6.0 min each on 4 vCPUs (Intel Xeon).", "PBEsol+U search for the lowest filling of the orbitals (36 atoms, 6 k-points, spin-polarised, light settings): 9.0 min on 16 vCPUs (Intel Xeon).", "Together these used 85 vCPU-hours."]}}